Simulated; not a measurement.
{"formula": "SrTa2Ir2", "space_group": "I4/mmm", "property": "orbital make-up of the electronic states", "method": {"name": "r²SCAN, with Löwdin's projections of the states", "program": "our DFT code", "known_error": "In our tests on 61 crystals, our DFT code and VASP agreed within 0.05 eV on a centre and 1 point on a share nine times in ten, but another choice of orbitals often changes a share by 10 to 60% of itself, and typically moves a centre by 0.1 eV, or by 0.3 for an early metal's d and 0.7 for a metal's p."}, "notes": ["Our DFT code projects the states on free atoms' orbitals, made orthogonal by Löwdin's method, and our own script averages over energy, so counts and shares are approximate.", "A shell's centre is the mean energy of the middle 80% of its filled states, over all its element's atoms, and its marks are the means around their 10% and 90% points. Its count includes its share of the bonds, so a formally empty shell has one too.", "Energies are from the Fermi level, and states are counted down to −12 eV, or −17 for Ta 5d. A shell may have gaps between its marks, so its centre is a mean and needn't be a level. Weight in a distant band can pull a mark far out, and the centre too.", "Densities of states are of both spins, and are converged to about 5%, except beside narrow peaks and in dips. Those at the Fermi level are averaged over about 0.1 eV, so beside a steep edge they take in its tail.", "The rest of the states lies in shells that aren't named, such as most elements' outer s, or in no orbital, as between the atoms. Most metals' empty p shells aren't projected on, so their neighbours' counts and shares take in part of that weight.", "The empty d shell of Sr is projected on for the shares, and not for the counts.", "The d shell of Sr is wide enough to take in part of the neighbours' states, so its weight at the Fermi level can be too high.", "These states are calculated without spin–orbit coupling, which would split Ir 5d and Ta 5d."], "values": {"filled_shells": {"Ta 5d": {"electrons_per_atom": 4.0, "centre_eV": -2.94, "lower_mark_eV": -4.9, "upper_mark_eV": -0.6}, "Ir 5d": {"electrons_per_atom": 7.9, "centre_eV": -3.73, "lower_mark_eV": -4.8, "upper_mark_eV": -2.1}}, "states_at_the_fermi_level_per_eV_per_atom": 0.56, "mean_states_per_eV_per_atom_in_ranges_from_the_fermi_level": {"−1.5 to 0 eV": 0.54, "−0.3 to 0 eV": 0.34, "0 to 0.3 eV": 0.65, "0 to 1.5 eV": 0.79}, "shares_at_the_fermi_level_percent": {"Ta 5d": 48, "Sr 4d": 19, "Ir 5d": 15, "the rest": 19}, "states_at_the_fermi_level_per_eV_per_atom_of_its_element": {"Sr 4d": 0.52, "Ta 5d": 0.66, "Ir 5d": 0.21}}, "structure": {"cell": {"a": 4.467, "c": 10.672}, "sites": [["Sr", "2a", 0, 0, 0], ["Ta", "4d", 0, 0.5, 0.25], ["Ir", "4e", 0, 0, 0.3717]], "relaxed_in": "r²SCAN", "starting_structure": "a calculated one from the Alexandria database"}, "ground_state": {"method": "r²SCAN", "program": "our DFT code", "energy_above_hull_meV_per_atom": 0, "magnetic_order": "none"}, "notes_on_the_results": {"notes": ["Within 1.5 eV of the Fermi level the density of states, per eV and atom and averaged over about 0.1 eV, is highest (1.77) at the upper end of that range. Within 1.5 eV of the Fermi level it is lowest (0.24) at −0.25 eV."]}, "run_times": {"this_property": ["Our DFT code, r²SCAN single point with density of states, 2 runs (5 atoms, 9×9×9 k-mesh, 16×16×16 k-mesh for the density of states): 32 to 34 s each on 4 vCPUs (AMD EPYC).", "Of these, the runs added for the analysis of the shells (methods run: r²SCAN) used 2.1 vCPU-minutes.", "Of these, the runs added for the analysis of the Fermi level (methods run: r²SCAN) used 2.3 vCPU-minutes.", "A calculation may also rest on runs that weren't added for it."]}}